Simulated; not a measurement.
{"formula": "Ti5MoZn4", "space_group": "P4/mmm", "property": "magnetic moments under pressure", "method": {"name": "r²SCAN, from cells of slightly less and more volume with the shape and atoms relaxed, at 0 K", "program": "dft", "known_error": "In our tests of r²SCAN on three strongly magnetic metals, the net moment's fall with pressure was within 12% of the measured one in two of them, but three times too small in YFe₂, and in 29 crystals whose d ln m/d ln V was 1 or more, another meta-GGA found no magnetic order in half, and typically differed by a factor of two in the rest."}, "caution": "The crystal's structure or ground state is in some doubt; see the notes after the results.", "structure": {"cell": {"a": 3.185, "c": 15.328}, "sites": [["Ti", "1a", 0, 0, 0], ["Ti", "2g", 0, 0, 0.1994], ["Ti", "2g", 0, 0, 0.4042], ["Mo", "1d", 0.5, 0.5, 0.5], ["Zn", "2h", 0.5, 0.5, 0.0992], ["Zn", "2h", 0.5, 0.5, 0.3017]], "relaxed_in": "r²SCAN", "starting_structure": "a calculated one from the Alexandria database"}, "values": {"log_moment_slope_with_log_volume": 3.13, "hydrostatic_bulk_modulus_GPa": 123}, "ground_state": {"method": "r²SCAN", "program": "dft", "energy_above_hull_meV_per_atom": 19, "magnetic_order": "antiferromagnetic"}, "notes_on_the_results": {"notes": ["With 2% less and more volume (steps of 0.02 in ln V), and the shape and atoms relaxed, in the same magnetic order, the pressure changes by +2.57 and −2.36 GPa, which is a bulk modulus of 123 GPa. Each 1% of volume changes a by 0.30% and c by 0.40%.", "The integral of the spin density's size, which is 0.29 μB per atom, changes by −6.61% when squeezed and by +5.90% when stretched, so d ln m/d ln V is 3.13.", "The remaining notes are on the crystal's structure and ground state.", "Only some starts reach its moments, and DFT often gives such a metal moments that the real one lacks, so this one's may not be real.", "In its magnetic order, a distortion strains the crystal by up to 0.7%, which is averaged out in the structure that is given."]}, "run_times": {"this_property": ["r²SCAN relaxation in a fixed cell, 6 runs (20 atoms, 288 k-points, spin-polarised): from 44 s (1 step) to 1.9 min (4 steps) on 16 vCPUs (AMD EPYC), summing to 7.2 min."]}}